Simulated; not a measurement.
{"step": "Rh(EtCp)(CO)2* → Rh(cyclo[C(CHCH3)CHCHCHCH])(CO)2* + H*", "covered_by": "NH*, 9 in the cell, or 5.7 a nm²", "abbreviations": {"EtCp": "ethylcyclopentadienyl, C7H9"}, "face": "Rh(111)", "about": "Part of a network of reactions for the thermal atomic layer deposition of Rh on itself. The slab was cut from the crystal at rev-vdW-DF2's lattice (a = 3.811 Å), and is 6.6 Å thick, with its lowest 50% of atoms held. In rev-vdW-DF2's tests of this slab with Cl, CO and an adatom, a finer k-mesh than the energies' moved an energy of adsorption by up to 0.01 eV (0.6%), a wider cell (where the site was the same) by 0.04 eV (2.1%), and more held layers by 0.06 eV (3.0%), where the percentages are of those energies' mean size. The clean slab has no moment in rev-vdW-DF2, but r²SCAN+rVV10 has a magnetic state that is 3 meV an atom lower, which isn't used.", "method": "Plane-wave PAW DFT in our DFT code. rev-vdW-DF2 made the structures and vibrations, from starts that learned potentials proposed, and r²SCAN+rVV10, optB88-vdW and RPBE are single points on those structures. optB88-vdW is close kin to rev-vdW-DF2, so their agreement shows little. RPBE has no dispersion, so it binds large fragments too weakly, to the slab and to each other. A star marks what is adsorbed. Energies are electronic, with no zero-point energy unless they say so. PET-MAD ran with D3 dispersion. The slab is Rh100, with its lowest 50 atoms held, in a cell of 1.57 nm² by 25 Å, with a dipole correction. Its k-mesh is 2×2 shifted for structures and 3×3 for energies, which are extrapolated from a Gaussian smearing of 0.2 eV. Each energy had a search for lower electronic states. rev-vdW-DF2's also tested for a magnet, and the other methods have spin only where it found one. In a bond or a structure the slab's atoms are marked (s) and the layer's (l), and z is from the slab's highest atom under the layer alone. Atoms count as bonded within 1.22 times the sum of their covalent radii plus 0.1 Å, and hollows of different stacking aren't told apart. Wavenumbers are with the slab held still, so by the reduced mass the stretch of a bond to one of its atoms is too low, by up to about half where that atom is much the lighter. The layer is held still too, so the stretch of a heavy atom's bond to one of its light atoms can be several times too low. The layer's copies are spectators, and whatever the equation names is added to them. Every structure has that same count, which stay whole on the slab but are arranged anew, and its energy is taken against the layer alone, as its own search arranged it, which needn't be the lowest way. What is added can squeeze the spectators into the rest of a small cell, which can cost more than on a wide face at this coverage. Only a metal atom that is added, bare or in a complex, may bond to spectators, and not if one of its ligands is their like. Any other bond to one counts as another species, and so as another step. Whether such a layer would form, or last at a process's temperature, isn't tested here. Each reactant and product is at its lowest found, in a cell of its own with the whole layer. But Rh(EtCp)(CO)2* was sought by landing the free molecule, so a lower form may lie behind a barrier. A path may pass through such a form, and the values still count from the given one.", "the_layer_alone_in_rev-vdW-DF2": {"copies_by_their_bonds": {"N to 3 Rh": 9}}, "search": "The learned potential PET-MAD began 18 scans and 40 guesses with the bonds half made, tried tops in 64 further arrangements of the spectators, and refined the lowest. DFT tried 3 of its lowest paths, and a lower one may exist. Moves between sites, of the spectators too, are taken to be faster than the step.", "known_errors": ["Against 15 barriers of small molecules on Ru, Rh, Ir and NiAl, derived from measurements (three are those of functionals that match molecular beams, one of them RPBE), the mean absolute error was 0.41 eV (46% of the mean size) in rev-vdW-DF2, 0.50 (55%) in r²SCAN+rVV10, 0.35 (39%) in optB88-vdW and 0.16 (18%) in RPBE. On average rev-vdW-DF2 put the 7 from the gas 0.56 eV (77%) too low, the 5 splittings on the surface 0.29 eV (31%) too low and the 3 recombinations 0.28 eV (22%) too high. In rev-vdW-DF2, 29 differences between them of over 0.2 eV (0.87 on average) were 58% off, and 86% had the right sign. So rev-vdW-DF2 missed our pass mark (0.2 eV and 25%, with differences under 50% off and 85% right in sign). RPBE met it. Trends between faces are barely tested. No measured case had a halogen, a precursor or a large ligand, or was on Mo or a silicide.", "In all 26 whole reactions that were checked against tabulated enthalpies (of metal halides, carbonyls and RuO₄), all four methods put the way from the gaseous precursor to the film too far uphill, by a mean 1.6 to 1.9 eV a molecule (47% to 57% of the mean size). Their spread doesn't show this error, and how it's shared among the steps is unknown.", "That check is of clean faces. Among spectators only two values were checked, water's binding among O on Ru and CO's barrier to burning among O on Rh (with 0.44 of a layer, against the measured 0.5), and the mean absolute error was 0.18 eV (20% of the mean size) in rev-vdW-DF2, 0.33 (37%) in r²SCAN+rVV10, 0.18 (21%) in optB88-vdW and 0.27 (30%) in RPBE. These are too few for a pass.", "A lower arrangement may exist. A fragment that is no step's reactant has seldom had such a start.", "Of 161 random states and tops on covered faces, a search twice as long from another seed found one lower by over 0.1 eV for 29 (18%), by 1.12 eV at most, and only a higher one for 25. It found one for 1 of the 2 that had none.", "In 14 random cases with no spin in the narrower cells, VASP's r²SCAN+rVV10 gave the saddles' heights over their two ends within 0.008 eV of this program's on average (1.0% of their mean size), and 0.04 eV at worst."], "outcome": "The top is a saddle that was converged on DFT's forces, with a negative curvature along its mode. DFT relaxations from its two sides gave the structures before and after it. Those could stop at 0.05 eV/Å, so either may be a shelf and no true minimum.", "top_above_the_reactants_eV": {"covered": {"rev-vdW-DF2": 0.78, "r²SCAN+rVV10": 0.74, "optB88-vdW": 0.87, "RPBE": 1.18, "range": "0.44 eV, 49% of their mean size (0.13 eV without RPBE)"}, "clean": {"rev-vdW-DF2": 0.53, "r²SCAN+rVV10": 0.5, "optB88-vdW": 0.62, "RPBE": 0.83}}, "top_above_the_free_molecule_eV": {"covered": {"rev-vdW-DF2": -1.69, "r²SCAN+rVV10": -2.26, "optB88-vdW": -1.67, "RPBE": 1.03, "range": "3.29 eV, 198% of their mean size (0.59 eV without RPBE)", "signs": "differ, but only by RPBE's"}, "clean": {"rev-vdW-DF2": -2.84, "r²SCAN+rVV10": -3.39, "optB88-vdW": -2.8, "RPBE": -0.52}}, "rise_of_the_top_from_the_clean_face_eV": {"rev-vdW-DF2": 1.16, "r²SCAN+rVV10": 1.13, "optB88-vdW": 1.13, "RPBE": 1.55, "range": "0.42 eV, 34% of their mean size (0.03 eV without RPBE)", "signs": "agree"}, "entrance": "PET-MAD pressed the molecule through the layer onto the slab and lifted it off in several ways, and DFT relaxed only the highest point of the lowest one or two, with the height of its centre held and springs that keep its bonds from stretching far, which can raise it. A point whose layer then moved by over 0.8 Å is passed over, so the easiest way in may be lower. It lay 2.0 Å from the slab, and at -0.39 eV against the free molecule in rev-vdW-DF2. So no clear barrier over the gas was seen, but the potential may hide one further in. The layer moved by up to 0.5 Å in that relaxation, so a point further in may lie higher.", "rates": {"about": "By transition-state theory, at kT/h over the highest in free energy of the top and the two sides, with no tunnelling, diffusion or count of equivalent paths. Where two fragments meet, a constant is per site, and is to be multiplied by both coverages. The adsorbate's atoms vibrate harmonically on a rigid slab, with imaginary modes and those under 50 cm⁻¹ raised to that, which understates the entropy of what is loosely bound. They leave out the layer's own vibrations and the entropy of its arrangements. The products apart have no energy here, so no rise to them is counted.", "°C": [200, 300, 400], "forward": {"rev-vdW-DF2_zero_point_change_to_the_top_eV": -0.2, "rev-vdW-DF2_prefactor_over_the_top_at_300_°C_per_s": "2.8e+12", "log10_rate_constant_per_s": {"rev-vdW-DF2": [6.2, 7.3, 8.2], "r²SCAN+rVV10": [6.6, 7.6, 8.4], "optB88-vdW": [5.2, 6.5, 7.4], "RPBE": [1.9, 3.8, 5.1], "range": [4.7, 3.8, 3.3], "range_without_RPBE": [1.4, 1.1, 1.0]}}, "from_the_gas": {"about": "Of an ideal gas that is trapped at every collision, and then either leaves or takes this step, on 15 sites a nm². It assumes a free way to where the path begins, which may be a ready hole in the layer, so the real chance may be orders of magnitude lower.", "collisions_per_site_and_s_at_10_Pa": [5100.0, 4600.0, 4300.0], "log10_chance_per_collision_if_the_way_in_is_free": {"rev-vdW-DF2": [0.0, 0.0, 0.0], "r²SCAN+rVV10": [0.0, 0.0, 0.0], "optB88-vdW": [0.0, 0.0, 0.0], "RPBE": [-16.2, -14.5, -13.2], "range": [16.2, 14.5, 13.2], "range_without_RPBE": [0.0, 0.0, 0.0]}}}, "in_rev-vdW-DF2": {"apart": {"Rh(EtCp)(CO)2*": "Rh to 3 Rh; C to 1 Rh (×2)"}, "along_the_path": {"before": {"eV_against_the_top_on_the_structures_mesh": -0.63, "parting_C6–H8_Å": 1.12, "bonded": "Rh to 3 Rh; C to 1 Rh (×2)"}, "top": {"eV_against_the_top_on_the_structures_mesh": 0.0, "parting_C6–H8_Å": 1.61, "bonded": "Rh to 3 Rh; C to 1 Rh (×3); H to 2 Rh"}, "after": {"eV_against_the_top_on_the_structures_mesh": -0.28, "parting_C6–H8_Å": 2.32, "bonded": "Rh to 3 Rh; C to 1 Rh (×3); H to 3 Rh"}}, "at_the_top": {"bonds_to_the_slab_Å": {"Rh1–Rh(s)": [2.67, 2.73, 2.74], "C6–Rh(s)": [2.44], "H8–Rh(s)": [1.71, 1.9], "C18–Rh(s)": [1.95], "C20–Rh(s)": [1.95]}, "own_bonds_Å": {"C2–C6": 1.52, "Rh1–C9": 2.48, "C6–C9": 1.46, "Rh1–C10": 2.3, "C9–C10": 1.44, "Rh1–C12": 2.23, "C10–C12": 1.43, "Rh1–C14": 2.25, "C12–C14": 1.43, "Rh1–C16": 2.38, "C9–C16": 1.44, "C14–C16": 1.43, "Rh1–C18": 2.03, "C18–O19": 1.19, "Rh1–C20": 2.04, "C20–O21": 1.19}, "bader_charge_e": -0.42, "bader_charges_e": {"Rh1": 0.42, "C2": 0.03, "C6": -0.07, "C9": -0.04, "C10": -0.1, "C12": -0.08, "C14": -0.09, "C16": -0.1, "C18": 0.81, "O19": -1.14, "C20": 0.81, "O21": -1.13}, "work_function_eV": {"the_layer_alone": 3.68, "with_it": 3.71}, "wavenumbers_cm-1": "772i 57 68 68 89 99 115 135 136 170 219 223 229 239 242 263 309 376 395 405 420 452 468 472 520 543 568 606 644 765 772 809 834 847 870 891 973 1009 1019 1035 1039 1067 1184 1221 1277 1316 1344 1351 1383 1419 1434 1442 1488 1738 1754 2909 2967 3000 3022 3110 3130 3134 3155", "to_the_nearest_spectators_Å": ["H5–H(l) 2.35", "H7–N(l) 2.43", "O19–H(l) 2.73"], "structure_Å": "Rh1 0.00 0.00 2.12; C2 -1.95 4.15 3.08; H3 -2.21 4.08 4.15; H4 -0.89 4.43 3.01; H5 -2.54 4.95 2.62; C6 -2.24 2.83 2.38; H7 -3.31 2.70 2.21; H8 -1.21 3.02 1.16; C9 -1.64 1.65 2.99; C10 -0.40 1.60 3.73; H11 0.28 2.44 3.88; C12 -0.24 0.31 4.32; H13 0.56 0.00 4.99; C14 -1.34 -0.49 3.87; H15 -1.51 -1.53 4.13; C16 -2.18 0.31 3.04; H17 -3.08 -0.02 2.54; C18 1.95 0.53 1.94; O19 2.78 0.73 2.77; C20 0.56 -1.95 1.95; O21 0.85 -2.75 2.78; Rh(s) 0.28 -1.74 0.03; Rh(s) -1.12 0.62 -0.22; Rh(s) 1.62 0.61 0.02; Rh(s) -2.42 2.96 -0.04; Rh(s) 0.23 2.96 -0.08; H(l) -1.08 6.73 2.19; N(l) -5.04 1.38 1.11; H(l) 5.38 1.31 2.17"}}, "doubts": ["Some of these results are doubtful; see the notes after them."], "notes_on_the_results": {"doubts": ["On PET-MAD 13 of 112 starts of Rh(EtCp)(CO)2* on the clean face broke up, so it may split as it lands. Its state is only the lowest that stayed whole."]}, "run_times": ["a search for a fragment's layers with the learned potential PET-MAD (162 atoms): 2,649 s on 16 vCPUs (AMD EPYC).", "anneals by molecular dynamics, and relaxations with a learned potential, and not DFT (118 atoms): 111 s on one shared H100.", "relaxations with a learned potential, and not DFT (118 atoms): 1 s on one shared H100.", "rev-vdW-DF2 relaxation of a slab in our DFT code, 4 runs (118 atoms): 83 to 121 s each on 16 vCPUs (AMD EPYC).", "rev-vdW-DF2 single point on a slab in our DFT code, with a search for lower electronic states, 4 runs (118 to 139 atoms): 56 to 2,259 s each on 16 vCPUs (AMD EPYC, Intel Xeon).", "a search for a fragment's poses with the learned potential PET-MAD (121 atoms): 2,122 s on 16 vCPUs (AMD EPYC).", "a search for a step's saddles with the learned potential PET-MAD, 2 runs (121 to 139 atoms): 1,631 to 2,035 s each on 16 vCPUs (AMD EPYC).", "a search for a fragment's poses among spectators with the learned potential PET-MAD (139 atoms): 1,881 s on 16 vCPUs (Intel Xeon).", "rev-vdW-DF2 search for a saddle and its ends in our DFT code, with the learned potential PET-MAD choosing the steps (139 atoms): 5,031 s on 16 vCPUs (Intel Xeon).", "r²SCAN+rVV10 single point on a slab in our DFT code, with a search for lower electronic states, 2 runs (118 to 139 atoms): 341 to 934 s each on 16 vCPUs (AMD EPYC, Intel Xeon).", "optB88-vdW single point on a slab in our DFT code, with a search for lower electronic states, 2 runs (118 to 139 atoms): 131 to 184 s each on 16 vCPUs (AMD EPYC).", "RPBE single point on a slab in our DFT code, with a search for lower electronic states, 2 runs (118 to 139 atoms): 106 to 345 s each on 16 vCPUs (AMD EPYC, Intel Xeon).", "rev-vdW-DF2 force constants of an adsorbate by finite differences in our DFT code, 4 runs (139 atoms): 1,282 to 1,970 s each on 16 vCPUs (AMD EPYC, Intel Xeon)."]}